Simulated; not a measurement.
{"formula": "Cd12Ge17B8O58", "space_group": "P-4", "property": "relaxed structure and ground state", "method": {"name": "optB88-vdW", "program": "VASP 6.6.1", "in_general": "The crystal is relaxed with density functional theory in VASP, a plane-wave PAW code, using optB88-vdW, a nonlocal van der Waals functional, with spin. DFT starts from a learned potential's guess (PET-MAD or PET-OMat) where that lies near the starting structure, and from the starting structure too where the guess goes far. A few collinear magnetic orders are tried wherever a moment survives, and the relaxation keeps the starting symmetry unless such an order lowers it. All this is at 0 K, for perfectly ordered crystals, without zero-point energy, spin–orbit coupling or a Hubbard U. VASP gives the energies, forces and stresses, and our own optimiser moves the atoms and the cell, with the stress corrected for the finite cutoff."}, "structure": {"cell": {"a": 15.079, "c": 4.744}, "sites": [["Cd", "4h", 0.0103, 0.3251, 0.4854], ["Cd", "4h", 0.1067, 0.8538, 0.4899], ["Cd", "4h", 0.246, 0.6394, 0.4975], ["Ge", "1a", 0, 0, 0], ["Ge", "4h", 0.1039, 0.5143, 1.0012], ["Ge", "4h", 0.1914, 0.2834, 0.0007], ["Ge", "4h", 0.2168, 0.4234, 0.499], ["Ge", "4h", 0.3556, 0.4634, 0.9931], ["B", "4h", 0.0273, 0.185, 0.9609], ["B", "4h", 0.1182, 0.7084, 0.974], ["O", "2g", 0, 0.5, 0.1851], ["O", "4h", 0.0223, 0.0954, 0.7971], ["O", "4h", 0.0344, 0.1787, 0.2556], ["O", "4h", 0.0508, 0.7673, 0.8482], ["O", "4h", 0.1008, 0.6189, 0.8301], ["O", "4h", 0.1063, 0.228, 0.8127], ["O", "4h", 0.1119, 0.4328, 0.7312], ["O", "4h", 0.1215, 0.7072, 0.2729], ["O", "4h", 0.1421, 0.3501, 0.2669], ["O", "4h", 0.1869, 0.5212, 0.2679], ["O", "4h", 0.205, 0.7379, 0.8345], ["O", "4h", 0.2577, 0.3295, 0.7283], ["O", "4h", 0.2809, 0.5048, 0.7293], ["O", "4h", 0.3132, 0.3935, 0.2627], ["O", "4h", 0.4, 0.5583, 0.1715]], "relaxed_in": "optB88-vdW", "starting_structure": "a measured one from the Crystallography Open Database", "before_relaxation": {"space_group": "P-4", "cell": {"a": 14.928, "c": 4.697}, "sites": [["Cd", "4h", 0.0108, 0.3253, 0.4838], ["Cd", "4h", 0.1064, 0.8537, 0.4898], ["Cd", "4h", 0.2461, 0.6383, 0.4972], ["Ge", "1a", 0, 0, 0], ["Ge", "4h", 0.1045, 0.5136, 0.9999], ["Ge", "4h", 0.192, 0.2827, 0.0009], ["Ge", "4h", 0.2168, 0.4223, 0.4981], ["Ge", "4h", 0.3553, 0.4624, 0.9927], ["B", "4h", 0.0276, 0.1849, 0.9626], ["B", "4h", 0.118, 0.7074, 0.9736], ["O", "2g", 0, 0.5, 0.1767], ["O", "4h", 0.0213, 0.0948, 0.7983], ["O", "4h", 0.0342, 0.1784, 0.2575], ["O", "4h", 0.0495, 0.7655, 0.8474], ["O", "4h", 0.1024, 0.6172, 0.8295], ["O", "4h", 0.1074, 0.2267, 0.8151], ["O", "4h", 0.1132, 0.4326, 0.7297], ["O", "4h", 0.1213, 0.706, 0.2741], ["O", "4h", 0.1432, 0.3491, 0.2665], ["O", "4h", 0.1862, 0.5193, 0.2697], ["O", "4h", 0.2052, 0.7373, 0.8346], ["O", "4h", 0.257, 0.3288, 0.7271], ["O", "4h", 0.2814, 0.5031, 0.7265], ["O", "4h", 0.3128, 0.394, 0.2634], ["O", "4h", 0.3988, 0.5584, 0.1622]]}}, "values": {"volume_Å3_per_atom": 11.35, "density_g_per_cm3": 5.54, "formation_energy_eV_per_atom": -1.86, "band_gap_eV": 1.89, "least_direct_gap_eV": 2.07, "magnetic_order": "none"}, "measured": ["The calculation began from the structure of COD 4326212 (Xu et al., Inorganic Chemistry, 2011, doi:10.1021/ic2008254)."], "notes_on_the_results": {"notes": ["Relaxed Cd₁₂Ge₁₇B₈O₅₈: space group P-4, 95 atoms in the primitive cell, 11.35 Å³ per atom, 5.54 g/cm³", "Neighbours: Cd1 and Cd3 have 7 O at 2.27 to 2.72 Å [1 more O at 3.00 to 3.05 Å]. Cd2 has 8 O at 2.30 to 2.81 Å. Ge1, Ge2 and Ge3 have 4 O at 1.76 to 1.81 Å [GeO₄ tetrahedron, angles 103 to 122°]. Ge4 has 6 O at 1.89 to 1.93 Å [GeO₆ octahedron, angles 84 to 96°]. Ge5 has 4 O (1 at 1.78, 2 at 1.79 and 1 at 1.80 Å) [GeO₄ tetrahedron, angles 105 to 119°]. B1 and B2 have 4 O at 1.41 to 1.56 Å. O1 and O15 have 2 Ge at 1.79 to 1.81 Å (122 to 125° apart). O2, O5 and O6 have 1 B at 1.53 to 1.56 Å, 1 Ge at 1.76 to 1.78 Å (B–O–Ge 116 to 125°) and 2 Cd at 2.32 to 2.72 Å. O3 and O8 have 1 B at 1.41 to 1.42 Å and 3 Cd at 2.28 to 2.49 Å. O4 has 2 B at 1.48 Å (134° apart) and 2 Cd at 2.30 and 2.40 Å. O7, O9, O10, O12 and O13 have 2 Ge at 1.78 to 1.93 Å (119 to 122° apart) and 1 Cd at 2.27 to 2.52 Å. O11 has 1 B at 1.53 Å, 1 Ge at 1.77 Å (B–O–Ge 124°) and 2 Cd at 2.27 and 2.81 Å. O14 has 2 Ge at 1.78 and 1.89 Å (124° apart) and 1 Cd at 2.60 Å. The shortest Cd–B distance is 3.03 Å, Ge–Ge 3.16 Å, Cd–Cd 3.22 Å and Cd–Ge 3.29 Å.", "Formation energy: −1.860 eV per atom, from hcp Cd (space group P6_3/mmc), Ge (space group Fd-3m), α-rhombohedral B (space group R-3m) and O₂ molecules.", "Magnetism: no moments survive from a start with parallel spins.", "Band gap (optB88-vdW): 1.89 eV, indirect, from Z to Γ. The least direct gap is 2.07 eV, at Γ."]}, "run_times": {"this_calculation": ["The learned potential PET-MAD, first guess at the structure, which DFT may not use (95 atoms): 30 s on 4 vCPUs (Intel Xeon).", "VASP, optB88-vdW single point, 2 runs (95 atoms): 21 min (4 k-points, spin-polarised, light settings) and 57 min (20 k-points) on 32 vCPUs.", "The learned potential PET-OMat, finite-difference Hessian to precondition DFT's relaxation (95 atoms): 35 s on 4 vCPUs (Intel Xeon).", "VASP, optB88-vdW relaxation (95 atoms, 4 k-points, 3 steps): 44 min on 32 vCPUs (AMD EPYC).", "VASP, optB88-vdW single point with band energies (95 atoms, 12 k-points, bands at 81 k-points): 3.4 h on 32 vCPUs (AMD EPYC).", "Together these used 176 vCPU-hours."]}}